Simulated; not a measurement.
{"formula": "SrCaSn2O6", "space_group": "Pmc2_1", "property": "dielectric response", "method": {"name": "r²SCAN perturbation theory, at 0 K", "program": "dft", "known_error": "In our tests against measurements, in r²SCAN, electronic permittivities of main-group and closed-shell compounds were typically 4% too high (65 crystals), and static ones under 20 were 4% off (85, mostly measured at room temperature)."}, "notes": ["The indices and the reflectance, at normal incidence, hold well below the gap and above the vibrations, and the polarisability is by Clausius and Mossotti's relation. A single permittivity is a mean over directions, and the single index and the reflectance follow from the mean electronic permittivity. The principal indices are listed lowest first, and the birefringence is their spread.", "Tensors have x along a and y in the plane of a and b, and a Born tensor is that of the atom at its site's listed position, with a row for each direction of the field. An element's sites are numbered in the structure's order.", "The listed frequencies are harmonic, at Γ and transverse, with each degenerate set given once. Stability away from Γ wasn't calculated.", "The static permittivity is for a cell that keeps its shape, so it leaves out any part from a piezoelectric strain.", "The values leave out spin–orbit coupling.", "The remaining notes are on the crystal's structure and ground state.", "The gap in r²SCAN is typically 20 to 30% too narrow, by our tests."], "structure": {"cell": {"a": 8.005, "b": 5.616, "c": 5.712}, "sites": [["Sr", "2a", 0, 0.239, 0], ["Ca", "2b", 0.5, 0.2577, 0.0863], ["Sn", "4c", 0.2545, 0.2491, 0.5389], ["O", "2a", 0, 0.324, 0.5545], ["O", "2b", 0.5, 0.1536, 0.5022], ["O", "4c", 0.2125, 0.0443, 0.2457], ["O", "4c", 0.3022, 0.4547, 0.8321]], "relaxed_in": "r²SCAN", "starting_structure": "a calculated one from the Open Quantum Materials Database"}, "values": {"static_permittivity": 16.0, "electronic_permittivity": 3.97, "ionic_permittivity": 12.0, "refractive_index": 1.99, "principal_refractive_indices": [1.989, 1.994, 1.995], "birefringence": 0.006, "reflectance_below_the_gap": 0.11, "electronic_polarisability_Å3_per_formula_unit": 15.3, "static_permittivity_tensor": [[18.5, 0, 0], [0, 14.6, 0], [0, 0, 14.9]], "electronic_permittivity_tensor": [[3.96, 0, 0], [0, 3.98, 0], [0, 0, 3.98]], "born_charges_e": [{"site": "Sr", "mean": 2.46, "tensor": [[2.4, 0, 0], [0, 2.51, -0.14], [0, -0.15, 2.47]]}, {"site": "Ca", "mean": 2.46, "tensor": [[2.44, 0, 0], [0, 2.49, -0.09], [0, -0.17, 2.44]]}, {"site": "Sn", "mean": 4.26, "tensor": [[4.26, -0.29, -0.11], [0.38, 4.24, 0.25], [-0.03, -0.21, 4.28]]}, {"site": "O1", "mean": -2.26, "tensor": [[-3.06, 0, 0], [0, -1.95, 0.05], [0, 0.09, -1.78]]}, {"site": "O2", "mean": -2.22, "tensor": [[-2.97, 0, 0], [0, -1.94, 0.07], [0, 0.14, -1.75]]}, {"site": "O3", "mean": -2.24, "tensor": [[-1.85, 0, -0.08], [-0.02, -2.4, -0.58], [-0.08, -0.6, -2.48]]}, {"site": "O4", "mean": -2.24, "tensor": [[-1.82, -0.01, -0.07], [-0.02, -2.4, -0.58], [-0.07, -0.6, -2.49]]}], "infrared_active_frequencies_cm-1": [120, 123, 124, 137, 137, 145, 149, 170, 174, 185, 191, 192, 202, 207, 220, 241, 242, 255, 255, 261, 263, 271, 285, 295, 320, 320, 333, 355, 361, 364, 380, 400, 408, 423, 455, 473, 494, 502, 611, 615, 619, 635, 700, 718], "permittivity_that_each_adds": [0.85, 0.4, 0.14, 0.0, 0.01, 0.01, 1.41, 0.0, 1.05, 0.04, 0.81, 0.56, 0.04, 0.03, 0.03, 0.9, 0.96, 0.3, 0.01, 0.15, 0.0, 0.01, 0.94, 0.59, 0.04, 0.19, 0.22, 0.11, 0.6, 0.76, 0.01, 0.01, 0.0, 0.0, 0.01, 0.05, 0.0, 0.0, 0.22, 0.01, 0.29, 0.21, 0.04, 0.0], "other_optical_frequencies_cm-1": [104, 143, 155, 160, 217, 260, 289, 346, 421, 489, 619, 625, 739], "highest_polar_longitudinal_frequency_cm-1": 735}, "ground_state": {"method": "r²SCAN", "program": "dft", "energy_above_hull_meV_per_atom": 11, "magnetic_order": "none"}, "notes_on_the_results": {"notes": ["Of the 12.0 that the ions add to the mean permittivity, 1.41 comes from the vibration at 149 cm⁻¹ (kinetic energy 41% Sr, 25% O, 23% Sn and 11% Ca) and 1.05 from that at 174 cm⁻¹ (47% O and 44% Ca). The lowest vibration that adds 0.1 or more is at 120 cm⁻¹ (66% Sn and 30% O), and adds 0.85. The polar vibrations' mean frequency, weighted by what each adds and taken over inverse squares, is 197 cm⁻¹.", "The lowest optical vibration's kinetic energy is 44% Sn, 26% Sr and 21% O, and the highest one's 100% O."]}, "run_times": {"this_property": ["r²SCAN DFPT Γ-point phonons, permittivity and Born charges with their ground state (20 atoms, 36 k-points, further k-points of its own for the field's response): 33 s on 16 vCPUs (AMD EPYC)."]}}